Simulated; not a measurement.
{"formula": "Ti3TaC2", "space_group": "R-3m", "property": "relaxed structure and formation energy", "method": {"name": "r²SCAN", "program": "dft", "known_error": "On alloys and other crystals with few anions or none in our tests, it missed measured formation enthalpies by 0.05 eV per atom and volumes by 1.5% on average. Its competing phases and elements may have used one too. Put on one zero, their energies agreed within 0.13 meV per atom in nine of ten, but about one magnetic run in fifty ended in another state."}, "notes": ["A learned potential took the relaxation's first steps, and DFT finished it. No distortion of lower symmetry was looked for, except any that an order of spins or orbitals brings, so the crystal may be unstable against one.", "The values with spin–orbit coupling rest on a further run, with no atom moved. All the others leave it out.", "The hull is built from a list of measured and predicted phases of these elements, in the same method. Most of those were relaxed by a learned potential and then loosely by DFT, which in a few left the potential's cell as it was.", "In our tests the cohesive energies of 22 transition metals missed by 0.4 eV per atom on average, and a compound carries its elements' errors in proportion.", "The states at the Fermi level are averaged over about 0.1 eV.", "A label such as C1 counts that element's sites, in the structure's order.", "The formation energy is relative to ω-Ti (lower in r²SCAN than its usual form), bcc Ta and graphite.", "Our list of phases has no other structure of this formula, so none was compared."], "values": {"formation_energy_eV_per_atom": -0.692, "energy_above_hull_meV_per_atom": 62, "cohesive_energy_eV_per_atom": 6.9, "band_gap_eV": 0.0, "states_at_fermi_level_per_eV_per_atom": 0.73, "unenhanced_sommerfeld_coefficient_mJ_per_K2_per_mol_of_atoms": 1.71, "density_g_per_cm3": 7.22, "volume_Å3_per_atom": 13.37, "magnetic_order": "none", "formation_energy_with_spin_orbit_eV_per_atom": -0.693, "band_gap_with_spin_orbit_eV": 0.0, "states_at_fermi_level_with_spin_orbit_per_eV_per_atom": 0.71, "dimensions_of_bonding": 3, "is_polar": false, "nearest_neighbours_Å": {"Ti–C": 2.11, "Ta–C": 2.12}, "neighbours": {"Ti": "3 C (1 at 2.11 and 2 at 2.14 Å), 8 Ti at 2.91 to 3.14 Å and 4 Ta (1 at 2.93, 1 at 3.09 and 2 at 3.10 Å)", "Ta": "3 C at 2.12 Å and 12 Ti (3 at 2.93, 3 at 3.09 and 6 at 3.10 Å)", "C1": "6 Ti at 2.11 Å [CTi₆ octahedron]", "C2": "2 Ta at 2.12 Å and 4 Ti at 2.14 Å [CTa₂Ti₄ octahedron, angles 86 to 94°]"}, "lowest_mixture_of_other_formulas": [{"formula": "Ti3C2", "space_group": "Fddd", "share_of_atoms": 0.833, "formation_energy_eV_per_atom": -0.903, "structure_is_from": "Alexandria"}, {"formula": "Ta", "space_group": "P-42_1m", "share_of_atoms": 0.167, "formation_energy_eV_per_atom": -0.01, "lies_below_the_elements_reference": true, "structure_is_from": "the Materials Project"}], "energy_above_that_mixture_meV_per_atom": 62}, "structure": {"cell": {"a": 6.19, "c": 14.503}, "sites": [["Ti", "18h", 0.1644, 0.8356, 0.0796], ["Ta", "6c", 0, 0, 0.2544], ["C", "3a", 0, 0, 0], ["C", "9e", 0.5, 0, 0]], "relaxed_in": "r²SCAN", "before_relaxation": {"source": "a calculated one from the Alexandria database", "space_group": "R-3m", "cell": {"a": 6.211, "c": 14.518}, "sites": [["Ti", "18h", 0.1648, 0.8352, 0.0797], ["Ta", "6c", 0, 0, 0.2538], ["C", "3a", 0, 0, 0], ["C", "9e", 0.5, 0, 0]]}}, "notes_on_the_results": {"notes": ["The relaxed crystal is itself among the listed phases, one from Alexandria.", "No lower state came from starting with parallel or opposed spins."]}, "run_times": {"relaxation_and_ground_state": ["The learned potential PET-MAD, first guess at the structure, which DFT may not use (12 atoms): 14 s on 4 vCPUs (Intel Xeon).", "r²SCAN single point, 7 runs (12 atoms): from 10 s (6×6×6 k-mesh, light settings) to 23 s (6×6×6 k-mesh, spin-polarised, light settings) on 4 vCPUs, summing to 1.9 min.", "r²SCAN single point, 4 runs (spin-polarised, light settings): from 10 s (24 atoms, 108 k-points) to 15 s (12 atoms, 6×6×6 k-mesh) on 16 vCPUs (AMD EPYC), summing to 47 s.", "r²SCAN relaxation (12 atoms, 6×6×6 k-mesh, 6 steps): 8 s on 16 vCPUs (AMD EPYC).", "r²SCAN single point with band energies (12 atoms, 7×7×7 k-mesh, bands at 162 k-points): 9 s on 16 vCPUs (AMD EPYC).", "r²SCAN single point with density of states (12 atoms, 5×5×5 k-mesh, 10×10×10 k-mesh for the density of states): 7 s on 16 vCPUs (AMD EPYC).", "r²SCAN+SOC single point with density of states (12 atoms, 5×5×5 k-mesh, 10×10×10 k-mesh for the density of states): 14 s on 16 vCPUs (AMD EPYC).", "Together these used 31 vCPU-minutes."]}}